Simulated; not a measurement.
{"formula": "RbCdSbF6", "space_group": "P3", "property": "relaxed structure and formation energy", "method": {"name": "r²SCAN", "program": "dft", "known_error": "On oxides and halides in our tests, it missed measured formation enthalpies by 0.07 eV per atom and volumes by 1% on average. Its competing phases and elements may have used any of our builds. Put on one zero, their energies agreed within 0.13 meV per atom in nine of ten, but about one magnetic run in fifty ended in another state."}, "notes": ["The values with spin–orbit coupling rest on a further run, with no atom moved. All the others leave it out.", "The hull is built from a list of measured and predicted phases of these elements, in the same method. Most of those were relaxed by a learned potential and then loosely by DFT, which in a few left the potential's cell as it was.", "A label such as F1 counts that element's sites, in the structure's order.", "The formation energy is relative to bcc Rb, hcp Cd, rhombohedral Sb and F₂ molecules.", "Our list of phases has no other structure of this formula, so none was compared.", "The gap of a halide in r²SCAN is typically 25 to 35% too narrow, by our tests."], "caution": "Some of these results are doubtful; see the notes after them.", "structure": {"cell": {"a": 6.173, "c": 4.627}, "sites": [["Rb", "1a", 0, 0, 0], ["Cd", "1b", "1/3", "2/3", 0.3709], ["Sb", "1c", "2/3", "1/3", 0.4459], ["F", "3d", 0.0336, 0.3215, 0.5544], ["F", "3d", 0.4531, 0.3962, 0.1546]], "relaxed_in": "r²SCAN", "before_relaxation": {"source": "a calculated one from the Alexandria database", "space_group": "P3", "cell": {"a": 6.184, "c": 5.354}, "sites": [["Rb", "1a", 0, 0, 0], ["Cd", "1b", "1/3", "2/3", 0.4469], ["Sb", "1c", "2/3", "1/3", 0.4953], ["F", "3d", 0.0224, 0.3389, 0.6375], ["F", "3d", 0.4347, 0.3896, 0.2449]]}}, "values": {"formation_energy_eV_per_atom": -2.564, "energy_above_hull_meV_per_atom": 94, "cohesive_energy_eV_per_atom": 3.63, "band_gap_eV": 4.38, "gap_is_direct": false, "least_direct_gap_eV": 4.53, "density_g_per_cm3": 4.71, "volume_Å3_per_atom": 16.97, "magnetic_order": "none", "formation_energy_with_spin_orbit_eV_per_atom": -2.557, "band_gap_with_spin_orbit_eV": 4.36, "least_direct_gap_with_spin_orbit_eV": 4.52, "dimensions_of_bonding": 3, "is_polar": true, "nearest_neighbours_Å": {"Sb–F": 2.05, "Cd–F": 2.18, "Rb–F": 2.73}, "neighbours": {"Rb": "9 F (3 at 2.73, 3 at 2.80 and 3 at 3.19 Å) [3 more F at 3.64 Å]", "Cd": "6 F (3 at 2.18 and 3 at 2.36 Å)", "Sb": "6 F (3 at 2.05 and 3 at 2.36 Å)", "F1": "1 Cd at 2.18 Å, 1 Sb at 2.36 Å (Cd–F–Sb 104°) and 2 Rb at 2.80 and 3.19 Å", "F2": "1 Sb at 2.05 Å, 1 Cd at 2.36 Å (Sb–F–Cd 108°) and 1 Rb at 2.73 Å"}, "shortest_distances_of_other_pairs_Å": {"Cd–Sb": 3.58, "Rb–Cd": 3.96}, "lowest_mixture_of_other_formulas": [{"formula": "RbSbF4", "space_group": "P2_1/m", "share_of_atoms": 0.667, "formation_energy_eV_per_atom": -2.739, "structure_is_by_analogy": true}, {"formula": "CdF2", "space_group": "Fm-3m", "share_of_atoms": 0.333, "formation_energy_eV_per_atom": -2.495, "structure_is_from": "the Materials Project"}], "energy_above_that_mixture_meV_per_atom": 94}, "notes_on_the_results": {"notes": ["DFT reaches this structure both by itself and after a learned potential has taken the relaxation's first steps. No distortion of lower symmetry was looked for, except any that an order of spins or orbitals brings, so the crystal may be unstable against one.", "The crystal's relaxation moved far from the starting structure.", "Through its 6 F, Cd shares edges with 3 Sb. Through its 6 F, Sb shares edges with 3 Cd. That count leaves out Rb.", "No moments survive from a start with parallel spins.", "The band gap is indirect, from L to M. The least direct gap lies at M."]}, "run_times": {"relaxation_and_ground_state": ["The learned potential PET-MAD, first guess at the structure, which DFT may not use (9 atoms): 14 s on 4 vCPUs (Intel Xeon).", "r²SCAN single point, 4 runs (9 atoms): from 7 s (48 k-points) to 22 s (80 k-points, spin-polarised) on 4 vCPUs (Intel Xeon), summing to 65 s.", "r²SCAN relaxation, 3 runs (9 atoms): from 12 s (48 k-points, 2 steps) to 32 s (4×4×4 k-mesh, 10 steps) on 4 vCPUs (Intel Xeon), summing to 71 s.", "r²SCAN single point with band energies, 2 runs (9 atoms, 80 k-points): 16 s (bands at 21 k-points) and 29 s (bands at 75 k-points) on 4 vCPUs (Intel Xeon).", "r²SCAN+SOC single point with band energies (9 atoms, 48 k-points, bands at 10 k-points): 34 s on 4 vCPUs (Intel Xeon).", "Together these used 15 vCPU-minutes."]}}